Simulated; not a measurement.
{"formula": "Ti2Fe2Ni2GaAl", "space_group": "P-4m2", "property": "plasma frequency and Fermi velocity", "method": {"name": "r²SCAN", "program": "The DFT code and BoltzTraP2 26.3.1", "known_error": "In our tests on 28 metals, its plasma frequencies missed the measured ones by 13% in the median and were mostly too high, most of all in the magnets Fe and FeSn, at 1.7 and 2.6 times the measured."}, "notes": ["BoltzTraP2 interpolated the bands from 324 irreducible k-points. The sums over the Fermi surface are at 300 K, without spin–orbit coupling. The plasma frequency is Drude's, unscreened. All electrons are taken to have one mean free path λ, which isn't calculated. Correlations that make electrons heavier are left out.", "These are the figures of the magnetic order that is given, and can change much with that order.", "The remaining notes are on the crystal's structure and ground state.", "r²SCAN puts the magnetic metals Cr, Fe and Co too low in energy beside many of their compounds, so one that has been made can seem unstable, most of all where that element is among its competing phases.", "r²SCAN can give a metal moments that are too large, or that the real one lacks, and can choose the wrong order."], "values": {"plasma_frequency_eV": 3.41, "rms_fermi_velocity_1e5_m_per_s": 3.66, "resistivity_times_mean_free_path_1e-16_ohm_m2": 15.9, "lowest_plasma_frequency_eV": 3.4, "highest_plasma_frequency_eV": 3.41, "resistivity_times_mean_free_path_along_best_axis_1e-16_ohm_m2": 15.4, "resistivity_times_mean_free_path_along_worst_axis_1e-16_ohm_m2": 16.2}, "structure": {"cell": {"a": 4.139, "c": 5.84}, "sites": [["Ti", "1a", 0, 0, 0], ["Ti", "1c", 0.5, 0.5, 0.5], ["Fe", "2g", 0, 0.5, 0.2501], ["Ni", "2g", 0, 0.5, 0.7479], ["Ga", "1b", 0.5, 0.5, 0], ["Al", "1d", 0, 0, 0.5]], "relaxed_in": "r²SCAN", "starting_structure": "a calculated one from the Open Quantum Materials Database"}, "ground_state": {"method": "r²SCAN", "program": "dft", "energy_above_hull_meV_per_atom": 27, "magnetic_order": "antiferromagnetic"}, "notes_on_the_results": {"notes": ["The plasma frequency is 3.41 eV in the ab plane and 3.40 along c, with a root mean square of 3.41. On their own k-mesh, these sums have 0.41 states per eV and atom at the Fermi level.", "The resistivity times λ is 16.2 × 10⁻¹⁶ Ω m² in the ab plane and 15.4 along c, with a harmonic mean of 15.9."]}, "run_times": {"this_property": ["r²SCAN single point with band energies, 3 runs (8 atoms, 864 k-points, spin-polarised): from 26 s (bands at 147 k-points) to 41 s (bands at 320 k-points) on 16 vCPUs (AMD EPYC), summing to 1.7 min.", "BoltzTraP2, band interpolation and Boltzmann transport, 2 runs (8 atoms, 10 bands): 4 s (147 irreducible k-points) and 7 s (324 irreducible k-points) on 4 vCPUs (AMD EPYC).", "Together these used 27 vCPU-minutes."]}}